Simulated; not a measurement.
{"formula": "Sr2CoWO6", "space_group": "C2/m", "property": "band gap", "method": {"name": "HSE06, without phonons or spin–orbit coupling, but for the values that name the coupling", "program": "dft", "known_error": "In our tests on 44 magnetic insulators of 3d metals, HSE06 missed the measured gap, mostly an edge of absorption, by 0.7 eV on average, and was usually too wide."}, "notes": ["Whether the gap is direct is judged in the zone of the magnetic cell, which is twice as large as the crystal's primitive cell and folds its bands.", "Excitations within a partly filled d shell can absorb light far below this gap.", "That is with the moments along c, and is only an estimate, since a magnet's band edges may be other states in the two methods.", "The remaining notes are on the crystal's structure and ground state.", "A measured crystal that otherwise matches it is reported with a distortion to a lower symmetry, which the calculated one lacks.", "r²SCAN+U can choose the wrong magnetic order, or give one to a crystal that really has none.", "With a U, an order of the d orbitals can distort a crystal far more than it really does."], "values": {"band_gap_eV": 3.19, "gap_type": "indirect", "least_direct_gap_eV": 3.36, "band_gap_with_spin_orbit_eV": 3.17, "sizes_of_the_largest_moments_within_atomic_spheres_μB": {"Co": 2.64}}, "measured": ["Measured on Sr2CoWO6 (P21/c): ordered moment 2.35 μB (powder, for Co, 4 K, neutron diffraction)."], "structure": {"cell": {"a": 9.717, "b": 5.596, "c": 5.647, "beta": 125.52}, "sites": [["Sr", "4i", 0.2512, 0, 0.7556], ["Co", "2a", 0, 0, 0], ["W", "2d", 0, 0.5, 0.5], ["O", "4i", 0.2608, 0, 0.3175], ["O", "8j", 0.03, 0.2595, 0.7683]], "relaxed_in": "r²SCAN+U (U = 2.3 eV on Co and 3 eV on W)", "starting_structure": "a calculated one from the Materials Project"}, "ground_state": {"method": "r²SCAN+U", "program": "dft", "energy_above_hull_meV_per_atom": 0, "band_gap_eV": 2.5, "band_gap_with_spin_orbit_eV": 2.48, "magnetic_order": "antiferromagnetic"}, "notes_on_the_results": {"notes": ["The gap with spin–orbit coupling is HSE06's, less the 0.02 eV that the coupling takes from the gap in r²SCAN+U on this structure.", "The remaining notes are on the crystal's structure and ground state.", "The crystal's relaxation began in space group Fm-3m with 10 atoms in the primitive cell, and didn't keep that symmetry."]}, "run_times": {"this_property": ["HSE06 single point with band energies (20 atoms, 30 k-points, bands at 5 k-points, spin-polarised): 89 s on 16 vCPUs (AMD EPYC)."]}}